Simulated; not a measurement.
{"formula": "K3Pu2SbTe6", "space_group": "C2/m", "property": "effective masses", "method": {"name": "r²SCAN+rVV10 without spin–orbit coupling or phonons, as the bare bands' conductivity masses, averaged over each edge's carriers at 300 K", "program": "The DFT code and BoltzTraP2 26.3.1"}, "notes": ["A carrier's mass is the harmonic mean over directions.", "The distance to the next band is the least at one k-point, among the states within 0.1 eV of the edge.", "The masses are averaged over magnetic domains.", "The moments are held in their order, which a real crystal may have lost at 300 K. Another order, even of nearly the same energy, can halve or double a heavy mass.", "Values are capped at 50 mₑ. A heavier mass is only rough, and the interpolation's noise can make it far too light.", "In reality an actinide's 5f bands are much changed by spin–orbit coupling and by correlation, which are left out, so the figures for any edge that is made of them are only a rough guide.", "The remaining notes are on the crystal's structure and ground state.", "A partly filled 5f shell has several states in r²SCAN, and a calculation can end in one that is up to 0.1 eV per atom above the lowest, with another gap and another ranking of the magnetic orders.", "With moments on an open 5f shell, the gap in r²SCAN+rVV10 was typically one to two thirds of HSE06's in our tests, both without spin–orbit coupling, which may narrow them.", "r²SCAN+rVV10 can choose the wrong magnetic order, or give one to a crystal that really has none."], "caution": "Some of these results are doubtful; see the notes after them.", "structure": {"cell": {"a": 7.937, "b": 13.633, "c": 8.452, "beta": 108.15}, "sites": [["K", "2a", 0, 0, 0], ["K", "4g", 0, 0.3327, 0], ["Pu", "4h", 0, 0.1667, 0.5], ["Sb", "2d", 0, 0.5, 0.5], ["Te", "4i", 0.2438, 0, 0.7109], ["Te", "8j", 0.2338, 0.3361, 0.7122]], "relaxed_in": "r²SCAN+rVV10", "starting_structure": "a calculated one from the Alexandria database"}, "values": {"electron_mass_mₑ": 17, "electron_masses_by_direction_mₑ": {"along b": 8.0, "along a": 23, "normal to the ab plane": "over 50"}, "electron_density_of_states_mass_mₑ": 9.5, "effective_density_of_conduction_states_at_300_K_per_cm3": 7.3e+20, "distance_to_the_next_conduction_band_of_its_spin_eV": 0.04, "hole_mass_mₑ": 4.1, "hole_masses_by_direction_mₑ": {"along b": 2.9, "at 16° from a": 3.6, "at 16° from the normal to the ab plane": 8.6}, "hole_density_of_states_mass_mₑ": 3.2, "effective_density_of_valence_states_at_300_K_per_cm3": 1.5e+20, "distance_to_the_next_valence_band_of_its_spin_eV": 0.0}, "ground_state": {"method": "r²SCAN+rVV10", "program": "dft", "energy_above_hull_meV_per_atom": 4, "magnetic_order": "antiferromagnetic"}, "notes_on_the_results": {"notes": ["Electrons: 7.98 mₑ along b, 22.8 along a and 150 normal to the ab plane, with a harmonic mean of 17.0. Their density-of-states mass, with all bands and valleys, is 9.50 mₑ. At the edge's own wavevector, the next band of its spin lies 0.07 eV higher. Among the states within 0.1 eV of the edge, that vertical distance falls to about 0.04 eV.", "The gap of these bands, 0.74 eV, is well under HSE06's, 1.96, so their edges may be other states than the real ones, or have other shapes.", "The magnetic cell is twice as large as the crystal's primitive cell. That folds the bands, so the next band can be the same one, brought from another wavevector.", "The remaining notes are on the crystal's structure and ground state.", "The ground state's moments on plutonium are the spins alone, without the orbital moments that spin–orbit coupling brings. The real moments on plutonium, and their order, may be quite different, or they may vanish.", "The ground state's band edges weren't searched for again with spin–orbit coupling, so its gap with that may be too wide."], "on_the_method": {"known_error": "We have no test on magnets or on bands as narrow as its electrons' and holes', whose masses depend strongly on the functional, and whose real carriers often hop as small polarons."}}, "run_times": {"this_property": ["r²SCAN+rVV10 single point with band energies, 5 runs (24 atoms, 48 k-points, spin-polarised): from 22 min (bands at 91 k-points) to 46 min (bands at 320 k-points) on 16 vCPUs (Intel Xeon), summing to 2.5 h.", "BoltzTraP2, band interpolation and Boltzmann transport (24 atoms, 22 bands, 317 irreducible k-points): 10 s on 4 vCPUs (Intel Xeon).", "Together these used 41 vCPU-hours."]}}